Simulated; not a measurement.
{"formula": "Cs3P6N11", "space_group": "P4_132", "property": "lattice thermal conductivity", "of": {"temperature_K": 600}, "method": {"name": "the phonons' Boltzmann equation with three-phonon, four-phonon and isotope scattering, and wave-like tunnelling between branches, on forces from r²SCAN", "program": "The DFT code, phono3py 4.13 and FourPhonon 1.3, with our own scripts for the force constants", "known_error": "In our test of r²SCAN near 300 K on 44 crystals that are bonded in three dimensions, it lay typically 13% above single crystals' measured values and 50% above polycrystals', and one in ten was off by a factor of 2."}, "notes": ["The crystal is taken as perfectly ordered, and any mixing of its elements on one kind of site, as in a solid solution, would usually lower the conductivity, and greatly if their masses differ widely.", "The conductivity is a mean over directions, for the perfect lattice as it is at 0 K, whether or not that survives to this temperature.", "The force constants were fitted to the forces in 18 randomly displaced supercells, with Born charges found by perturbation theory with r²SCAN.", "The strongest bonds set the cubic forces' share, which says little of a loosely held atom.", "The carriers' medians are weighted by the heat that each mode carries, and that of the free path needn't be the product of the other two. These medians follow whichever modes still carry the heat, so more scattering can raise them.", "Branches are counted from the lowest at each wavevector.", "The phonons' mesh has 125 wavevectors, and a listed mode's share of the heat is that of all its equivalent wavevectors together. The modes nearest Γ also stand for the longer waves that the mesh misses, so their shares, and those of the lowest frequencies, depend on the mesh.", "Tunnelling between branches is in the conductivity, and is left out of the shares of the heat and of the medians.", "An element's sites are numbered in the order in which the structure lists them.", "Wavevectors q are in the reciprocal axes of the conventional cell.", "The remaining notes are on the crystal's structure and ground state.", "The gap in r²SCAN is typically 20 to 30% too narrow, by our tests."], "values": {"conductivity_W_per_m_K": 2.0, "isotopically_pure_conductivity_W_per_m_K": 2.0, "conductivity_in_100_nm_grains_W_per_m_K": 1.7, "frequency_below_which_heat_is_carried_in_100_nm_grains_cm-1": {"50%": 175, "90%": 751}, "percent_of_heat_by_the_lowest_three_branches_in_100_nm_grains": 26, "lattice_thermal_diffusivity_mm2_per_s": 0.89, "isochoric_heat_capacity_MJ_per_m3_K": 2.28, "heat_carriers": {"median_free_path_nm": 4.4, "median_speed_km_per_s": 2.3, "median_lifetime_ps": 5.8, "percent_of_heat_capacity_that_carries_half_the_heat": 2.3}, "frequency_below_which_heat_is_carried_cm-1": {"50%": 68, "90%": 654}, "percent_of_heat_by_frequency_cm-1": {"0 to 200": 64, "200 to 400": 17, "400 to 600": 7, "600 to 800": 6, "800 to 1000": 1, "1000 to 1200": 5}, "percent_of_heat_by_branch": {"1": 13, "2": 16, "3": 11, "4": 0, "5": 0, "6": 0, "7 to 240": 59}, "modes_that_carry_the_most_heat": [{"branch": 3, "at": "q = (1/5, 0, 0)", "equivalent_wavevectors": 6, "frequency_cm-1": 35, "speed_km_per_s": 4.1, "lifetime_ps": 30, "percent_of_heat": 11.2}, {"branch": 2, "at": "q = (1/5, 0, 0)", "equivalent_wavevectors": 6, "frequency_cm-1": 24, "speed_km_per_s": 3.4, "lifetime_ps": 32, "percent_of_heat": 8.4}, {"branch": 2, "at": "q = (1/5, 1/5, 0)", "equivalent_wavevectors": 12, "frequency_cm-1": 30, "speed_km_per_s": 2.4, "lifetime_ps": 25, "percent_of_heat": 5.8}, {"branch": 1, "at": "q = (1/5, 1/5, 0)", "equivalent_wavevectors": 12, "frequency_cm-1": 30, "speed_km_per_s": 2.4, "lifetime_ps": 23, "percent_of_heat": 5.2}, {"branch": 1, "at": "q = (1/5, 0, 0)", "equivalent_wavevectors": 6, "frequency_cm-1": 23, "speed_km_per_s": 3.3, "lifetime_ps": 21, "percent_of_heat": 5.1}, {"branch": 11, "at": "q = (1/5, 1/5, 0)", "equivalent_wavevectors": 12, "frequency_cm-1": 55, "speed_km_per_s": 2.3, "lifetime_ps": 15, "percent_of_heat": 3.1}, {"branch": 1, "at": "q = (1/5, 1/5, 1/5)", "equivalent_wavevectors": 8, "frequency_cm-1": 36, "speed_km_per_s": 2.0, "lifetime_ps": 18, "percent_of_heat": 1.6}, {"branch": 47, "at": "q = (2/5, 2/5, 1/5)", "equivalent_wavevectors": 24, "frequency_cm-1": 177, "speed_km_per_s": 3.6, "lifetime_ps": 1.5, "percent_of_heat": 1.0}], "heat_capacity_weighted_anharmonic_linewidth_percent_of_frequency": 1.4, "cubic_forces_at_classical_thermal_displacements_percent_of_harmonic": 16, "four_phonon_percent_of_heat_carrying_phonons_scattering": 8, "tunnelling_percent_of_conductivity": 36}, "structure": {"cell": {"a": 10.682}, "sites": [["Cs", "4a", 0.375, 0.375, 0.375], ["Cs", "8c", 0.7711, 0.7711, 0.7711], ["P", "24e", 0.0424, 0.4503, 0.1815], ["N", "8c", 0.1932, 0.1932, 0.1932], ["N", "12d", 0.125, 0.1829, 0.4329], ["N", "24e", 0.0076, 0.3354, 0.2744]], "relaxed_in": "r²SCAN", "starting_structure": "a calculated one from the Materials Project"}, "ground_state": {"method": "r²SCAN", "program": "dft", "energy_above_hull_meV_per_atom": 0, "magnetic_order": "none"}, "notes_on_the_results": {"notes": ["The conductivity would be 6% higher without four-phonon scattering, and unchanged in the relaxation-time approximation.", "Our own correction for the longest sound waves, which phono3py's mesh samples poorly, gives 10% of the conductivity.", "The grains' walls are taken to scatter every phonon. The conductivity in grains includes 0.73 W/(m K) of tunnelling, which was calculated again with the walls' scattering added to the modes' widths.", "Tunnelling isn't calculated again for the mean values without four-phonon scattering and with one isotope of each element, but is held at 0.73 W/(m K).", "By the fitted force constants, the lowest optical mode at Γ is 42 cm⁻¹, with 100% of its kinetic energy on Cs (93% on Cs1); and the lowest mode of the waves that double the cell, at X, is 40 cm⁻¹, moving the atoms mostly across the wavevector, with 94% of its kinetic energy on Cs (76% on Cs1 and 18% on Cs2). A mode can be low because its atoms are heavy, so these shares needn't show which atom is held most loosely.", "A separate calculation of its harmonic spectrum, by frozen waves, found no imaginary mode at its own wavevectors."]}, "run_times": {"this_property": ["Drawing of randomly displaced supercells: 5 s on 4 vCPUs (AMD EPYC).", "r²SCAN single point, 22 runs: from 31 s (320 atoms, 1 k-point) to 1.7 min (400 atoms, 2 k-points) on 16 vCPUs (AMD EPYC), summing to 20 min.", "r²SCAN DFPT permittivity and Born charges with their ground state (80 atoms, 3×3×3 k-mesh, further k-points of its own for the field's response): 65 s on 16 vCPUs (AMD EPYC).", "phono3py and FourPhonon, phonon Boltzmann transport with three-phonon scattering and randomly sampled four-phonon processes, after a fit of force constants to given forces (80 atoms, 125 three-phonon q-points): 23 min on 16 vCPUs (AMD EPYC).", "Together these used 12 vCPU-hours."]}}